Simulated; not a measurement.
{"formula": "Y2Ge2O7", "space_group": "Fd-3m", "property": "point defect", "of": {"defect": "Sb on Ge's site"}, "method": {"name": "DD-RSH-CAM supercell at one k-point, with the atoms held where r²SCAN left them after a search in PBEsol, and corrected for its size", "program": "Our DFT code for the hybrid's energies, with VASP 6.6.1 for the search and the defect's orbitals, our DFT code for the band gap and the permittivities, and pydefect 0.10.1 for the correction", "known_error": "Seventeen donors' levels were 0.19 eV from measured ones on average, but the six deeper than 0.1 eV were 0.4 off and the worst 1.7. Those checks against measurement, and any on this hybrid's levels in the notes, took its energies from VASP, and weren't repeated with our DFT code's, which are used here."}, "notes": ["Charges from +1 to −1 were calculated, in a supercell of 88 atoms whose images lie 9.9 Å apart. There, at one mean-value k-point, away from Γ, VASP relaxed ten defect structures with PBEsol, and then, with r²SCAN, the best at each charge that the defect held. A relaxation stops, often at its first step in the second functional, once it is predicted to gain under 4 meV more in the first or 8 meV in the second, and that gain is counted. One that runs out of steps may have up to 50 meV left. The size correction (after Kumagai and Oba) uses a static permittivity of 16.7.", "Only the nearest neighbours are listed, so longer bonds may be left out.", "In our tests on nine oxides of Zn, Cd or main-group metals, DD-RSH-CAM's gap was always wider than the measured one, by 0.7 eV on average. So this gap may be too wide, and levels may lie nearer one edge or both than is given.", "The remaining notes are on the crystal's structure and ground state.", "The gap in r²SCAN is typically 20 to 30% too narrow, by our tests."], "values": {"host_band_gap_eV": 6.55, "stable_charges": [1, -1], "transition_levels": [{"charges": "+1/-1", "above_valence_band_eV": 5.81, "below_conduction_band_eV": 0.75}]}, "structure": {"origin_choice": 2, "cell": {"a": 9.915}, "sites": [["Y", "16c", 0, 0, 0], ["Ge", "16d", 0.5, 0.5, 0.5], ["O", "8a", 0.125, 0.125, 0.125], ["O", "48f", 0.4236, 0.125, 0.125]], "relaxed_in": "r²SCAN", "starting_structure": "a calculated one from the Materials Project"}, "ground_state": {"method": "r²SCAN", "program": "our DFT code", "energy_above_hull_meV_per_atom": 0, "magnetic_order": "none"}, "notes_on_the_results": {"notes": ["VASP then ran DD-RSH-CAM on four of the defect's structures and on the perfect cell, with the atoms held. Those are the states that were stable in r²SCAN or might become so, and the hybrid hasn't tested any other charge. The valence-band top is the perfect cell's highest level, moved by r²SCAN's step from its k-point to the true top, and the gap of 6.6 eV is DD-RSH-CAM's by our DFT code. DD-RSH-CAM's share of exact exchange falls from 100% at short range to 24% at long range, which is the inverse of the crystal's electronic permittivity, and is half way between at 0.3 Å. Our DFT code then ran each of VASP's DD-RSH-CAM supercells again, with its own PAW files, starting from VASP's spins, and sought no other spin. The hybrid's energies and forces, the potentials for its size corrections and the perfect cell's levels are all our DFT code's. VASP's runs give only the shapes and heights of the defect's orbitals, which decide whether a state counts, and the atoms' shares of the spin.", "As the Fermi level rises through the gap, the defect's charge goes from +1 to −1. (+1/−1) lies 5.81 eV above the valence-band top and 0.75 eV below the conduction-band bottom. It takes more than one electron at once (negative U), and there the charge 0 lies 0.44 eV higher.", "Counting from the valence-band top, the study from r²SCAN's energies, in HSE06's gap of 5.2 eV, has (+1/0) at 4.64 eV; (0/−1) unsettled at 4.90 eV. That puts (+1/0) 0.54 eV below HSE06's conduction-band bottom. That study's energy at a charge of 0 isn't plain r²SCAN's, whose self-interaction tends to spread a carrier. The trapped electron's energy is taken from its orbital, as calculated in the same structure without that carrier. Not all of that study's levels are settled. That study's figures are by VASP.", "At a charge of +1, it has 6 O at 1.97 Å, where Ge had 6 O at 1.91 Å. At a charge of −1, it has 6 O at 2.10 to 2.24 Å, where Ge had 6 O at 1.91 Å.", "With self-interaction taken out, the study in r²SCAN traps an electron 0.54 eV from the conduction-band bottom, at a charge of 0. Methods can differ by half an eV or more on such a carrier, even on one structure."]}, "run_times": {"this_property": ["Our DFT code, r²SCAN DFPT permittivity and Born charges with their ground state (22 atoms, 4×4×4 k-mesh, further k-points of its own for the field's response): 17 s on 4 vCPUs (AMD EPYC 9R45).", "Our DFT code, RPA@r²SCAN dielectric matrix at one q-point with its ground state (22 atoms, 4 k-points, 1,017 empty bands, 150 eV screening cutoff): 25 s on 16 vCPUs (AMD EPYC).", "Our DFT code, DD-RSH-CAM single point (22 atoms, 3×3×3 k-mesh): 22 s on 16 vCPUs (Intel Xeon 6975P-C).", "Our DFT code, DD-RSH-CAM's screened stand-in single point with band energies, 2 runs (22 atoms, 3×3×3 k-mesh, bands at 1 k-point): 22 to 39 s each on 16 vCPUs.", "Our DFT code, r²SCAN single point (22 atoms, 4×4×4 k-mesh): 6 s on 4 vCPUs (Intel Xeon 6975P-C).", "Our DFT code, HSE06 single point with band energies, 2 runs (22 atoms, 3×3×3 k-mesh, bands at 1 k-point): 18 to 24 s each on 16 vCPUs (AMD EPYC).", "Our DFT code, r²SCAN single point with band energies (22 atoms, 4×4×4 k-mesh, bands at 4 k-points): 7 s on 4 vCPUs (Intel Xeon 6975P-C).", "Our DFT code, r²SCAN DFPT Γ-point phonons, permittivity and Born charges with their ground state (22 atoms, 4×4×4 k-mesh, further k-points of its own for the field's response): 7.3 min on 4 vCPUs (AMD EPYC 7R43).", "pydefect, finite-size charge corrections, 18 runs: 2 to 4 s each on 4 vCPUs, summing to 47 s.", "Our DFT code, DD-RSH-CAM single point of a supercell, 5 runs (88 atoms, 1 k-point): from 2.7 min to 26 min (spin-polarised) on 4 vCPUs (Intel Xeon), summing to 45 min.", "Its runs, timed or not, include those on the perfect crystal, and the semilocal search for the defect's structures."]}}